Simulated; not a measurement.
{"formula": "SnVI4", "space_group": "C2/m", "property": "refractive index and optical absorption", "method": {"name": "r²SCAN+U+rVV10 by independent particles, moved to HSE06's gap, without excitons, local fields, phonons or spin–orbit coupling", "program": "dft", "known_error": "We have no test on magnets, and in our tests on 54 other crystals with direct gaps over 1.2 eV, it missed the refractive index measured below the gap by 3% on average."}, "notes": ["In a magnet one shift for all transitions is crude, and those within an ion's own shell, which colour many such crystals, are missing. Local fields would lower the index and the absorption most for light polarised perpendicular to its layers. In our tests on four layered semiconductors, that index less the one within the layers was 0.2 to 0.6 too high, so a large birefringence may be half the real one, and a small one many times too small or of the wrong sign. If p, d or f levels of I form a band edge, spin–orbit coupling mixes them, which can brighten a weak or forbidden transition, though not one that parity forbids, and can shrink the spread between polarisations.", "Spin–orbit coupling, which is left out, narrows the band gap by an estimated 0.06 eV, and may move the onsets by as much.", "The onsets share the error of HSE06's gap. In our tests on 44 magnetic insulators of 3d metals, HSE06 missed the measured gap, mostly an edge of absorption, by 0.7 eV on average, and was usually too wide.", "Coordinates of k are in the reciprocal axes of the conventional cell.", "The remaining notes are on the crystal's structure and ground state.", "In our tests on five chlorides and bromides, the gap in r²SCAN with a U was up to 1.5 eV too narrow.", "r²SCAN+U+rVV10 can choose the wrong magnetic order, or give one to a crystal that really has none."], "caution": "The crystal's structure or ground state is in some doubt; see the notes after the results.", "structure": {"cell": {"a": 15.56, "b": 4.249, "c": 7.601, "beta": 117.9}, "sites": [["Sn", "2a", 0, 0, 0], ["V", "2d", 0, 0.5, 0.5], ["I", "4i", 0.1205, 0, 0.7613], ["I", "4i", 0.3721, 0, 0.6789]], "relaxed_in": "r²SCAN+U+rVV10 (U = 1 eV on V)", "starting_structure": "a calculated one from the Open Quantum Materials Database"}, "values": {"refractive_index_at_long_wavelengths": 2.42, "electronic_permittivity": 5.86, "refractive_index_at_589_nm": 2.62, "refractive_index_at_589_nm_by_polarisation": {"nearly perpendicular to the bc plane": 2.5, "along b": 2.65, "at 10° from c": 2.72}, "birefringence_at_long_wavelengths": 0.164, "birefringence_at_589_nm": 0.215, "abbe_number": null, "onset_of_direct_absorption_at_1_per_μm_eV": 2.7, "onset_above_band_gap_eV": 0.13, "onset_of_direct_absorption_at_10_per_μm_eV": 3.29, "direct_absorption_at_589_nm_per_μm": 0, "efficiency_of_an_ideal_solar_cell_0.5_μm_thick_by_direct_absorption_percent": 8.8}, "ground_state": {"method": "r²SCAN+U+rVV10", "program": "dft", "energy_above_hull_meV_per_atom": 27, "magnetic_order": "ferromagnetic", "kind_of_order_is_decided_in_this_method": false}, "notes_on_the_results": {"notes": ["Every transition is moved up by 0.44 eV, which makes the least direct gap 2.57 eV, as in HSE06. That is also its band gap.", "The transition across r²SCAN+U+rVV10's least direct gap, at the zone-boundary point k = (1, 0, 0), is weak: its Kane energy 2|p|²/m is 0.28 eV, as a mean over polarisations. The first transition at that point whose mean Kane energy is 1 eV or more lies 0.73 eV higher.", "Some polarisation reaches 1 per μm at 2.64 eV, and at 2.82 eV all of them do, a spread of 0.18 eV. The first polarisation lies at 14° from a and the last at 54° from a, 39° apart.", "Up to 10 eV, the mean ε₂, smoothed by 0.1 eV, has peaks of 9.5 at 5.0 eV and 4.8 at 8.7 eV.", "The mean index rises by 0.2197 from 656 to 486 nm, for an Abbe number of 7.4, which doesn't count, since the crystal absorbs at or near those wavelengths.", "Sunlight (AM1.5G) offers 5.4 mA/cm² above the band gap of 2.57 eV, of which a film 500 nm thick on a mirror, with no reflection at its front, absorbs 4.2. With only the radiative loss of a perfect absorber with that gap, a film's efficiency would be 8.8%.", "The remaining notes are on the crystal's structure and ground state.", "The magnetic order is undecided, since the lowest states are too close to rank with confidence.", "The gap depends on the order: in r²SCAN+U+rVV10 and on the same k-points, another state, with opposed spins and no net moment, has a gap that is 0.22 eV wider."]}, "run_times": {"this_property": ["HSE06 single point with band energies (6 atoms, 36 k-points, bands at 7 k-points, spin-polarised): 34 s on 16 vCPUs (Intel Xeon).", "r²SCAN+U+rVV10 single point with independent-particle optics (6 atoms, 288 k-points, 93 bands, k·p interpolation between the k-points, spin-polarised): 68 s on 16 vCPUs (Intel Xeon).", "r²SCAN+U+rVV10 single point with independent-particle optics (6 atoms, 288 k-points, 1 k-point for the optics, 19 empty bands, spin-polarised): 57 s on 16 vCPUs (Intel Xeon).", "Together these used 42 vCPU-minutes."]}}